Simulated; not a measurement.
{"formula": "Cd4ZnTe5", "space_group": "R3m", "property": "point defect", "of": {"defect": "Te on Cd's site", "site": ["Cd", "3a", 0, 0, 0.1969]}, "method": {"name": "HSE06 supercell at one k-point, with the atoms held where r²SCAN+rVV10 left them after a search in PBEsol, and corrected for its size", "program": "VASP 6.6.1, with our DFT code for the band gap and the permittivities, and pydefect 0.10.1 for the correction", "known_error": "This sort of defect wasn't checked systematically, but donors' levels deeper than 0.1 eV were 0.3 eV from measured ones on average, and anion vacancies' 0.5 eV."}, "notes": ["Charges from +4 to −2 were calculated, in a supercell of 70 atoms whose images lie 12.0 Å apart. There, at one mean-value k-point, away from Γ, VASP relaxed 31 defect structures with PBEsol, and then, with r²SCAN+rVV10, the best at each charge that the defect held. A relaxation stops, often at its first step in the second functional, once it is predicted to gain under 4 meV more in the first or 8 meV in the second, and that gain is counted. One that runs out of steps may have up to 50 meV left. The size correction (after Kumagai and Oba) uses a static permittivity of 10.5 to 10.7 by axis. Of three sites it is on the one that is lowest at a charge of +4, by 0.04 and 0.21 eV in PBEsol. Its other charges were started only there, and on another site its levels may differ. Of the four sites that Cd has, only three were calculated.", "The remaining notes are on the crystal's structure and ground state.", "Without spin–orbit coupling, a narrow gap in r²SCAN+rVV10 of a compound of Sb, Te, Hg or Tl can be too wide as well as too narrow.", "With spin–orbit coupling a gap in r²SCAN+rVV10 is usually too narrow, so it needn't be nearer the real one than the gap without."], "caution": "Some of these results are doubtful; see the notes after them.", "structure": {"cell": {"a": 4.543, "c": 55.94}, "sites": [["Cd", "3a", 0, 0, 0], ["Cd", "3a", 0, 0, 0.1969], ["Cd", "3a", 0, 0, 0.4015], ["Cd", "3a", 0, 0, 0.5985], ["Zn", "3a", 0, 0, 0.7997], ["Te", "3a", 0, 0, 0.1465], ["Te", "3a", 0, 0, 0.3512], ["Te", "3a", 0, 0, 0.5482], ["Te", "3a", 0, 0, 0.7526], ["Te", "3a", 0, 0, 0.9497]], "relaxed_in": "r²SCAN+rVV10", "starting_structure": "a calculated one from the Alexandria database"}, "values": {"host_band_gap_eV": 1.57, "stable_charges": [2, 1, 0, -2], "further_charges_may_be_stable": true, "transition_levels": [{"charges": "+2/+1", "above_valence_band_eV": 0.2, "below_conduction_band_eV": 1.37}, {"charges": "+1/0", "above_valence_band_eV": 0.41, "below_conduction_band_eV": 1.16}, {"charges": "0/-2", "above_valence_band_eV": 1.28, "below_conduction_band_eV": 0.29}]}, "ground_state": {"method": "r²SCAN+rVV10", "program": "our DFT code", "energy_above_hull_meV_per_atom": 14, "magnetic_order": "none"}, "notes_on_the_results": {"notes": ["VASP then ran HSE06 on five of the defect's structures and on the perfect cell, with the atoms held. Those are the states that were stable in r²SCAN or might become so, and the hybrid hasn't tested any other charge. The valence-band top is the perfect cell's highest level, moved by r²SCAN's step from its k-point to the true top, and the gap of 1.6 eV is HSE06's by our DFT code. These values leave out spin–orbit coupling, which narrows the ground state's gap by 0.26 eV.", "As the Fermi level rises through the gap, the defect's charge goes from +2 to +1, then 0, then −2. (+2/+1) lies 0.20 eV above the valence-band top and 1.37 eV below the conduction-band bottom. (+1/0) lies 0.41 eV above the valence-band top and 1.16 eV below the conduction-band bottom. (0/−2) lies 1.28 eV above the valence-band top and 0.29 eV below the conduction-band bottom. It takes more than one electron at once, but there the charge −1 lies 0.02 eV higher, so near that a negative U isn't shown.", "Counting from the valence-band top, the study from r²SCAN+rVV10's energies, in the same gap, has (+2/+1) at 0.14 eV; (+1/0) at 0.44 eV; (0/−1) at 1.07 eV; (−1/−2) at 1.21 eV.", "At a charge of +2, it has 4 Te at 2.93 to 3.01 Å, where Cd had 4 Te at 2.81 Å. At a charge of +1, with one unpaired electron and 83% of the atoms' spin on two Te, it has 4 Te at 2.91 to 3.35 Å, where Cd had 4 Te at 2.81 Å, and lies 0.6 Å off the site. At a charge of 0, it has 3 Te at 2.92 Å, where Cd had 4 Te at 2.81 Å (of which 1 Te is now 3.78 Å away), and lies 1.1 Å off the site. At a charge of −2, it has 1 Zn at 2.58 Å and 1 Te at 2.71 Å, where Cd had 4 Te at 2.81 Å (of which 3 Te are now 3.31 to 4.00 Å away), and lies 2.0 Å off the site, and one Te atom has moved 1.2 Å away from the defect's site.", "That near the valence-band top, and at so high a charge, (+2/+1) may not lie in the gap at all, given the error of the correction for the cell's size. That near the conduction-band bottom, and at so high a charge, (0/−2) may not lie in the gap at all, given the error of the correction for the cell's size.", "At a charge of −2 it has moved so far that it is really an interstitial beside a vacancy. Only the nearest neighbours are listed, so longer bonds may be left out.", "The charge +1 is stable by only 0.10 eV, which is within this method's error, so it may not be stable at all."]}, "run_times": {"this_property": ["Our DFT code, r²SCAN single point, 2 runs (10 atoms): 5 s (25 k-points) and 25 s (128 k-points) on 4 vCPUs.", "Our DFT code, r²SCAN single point with band energies (10 atoms, 25 k-points, bands at 35 k-points): 5 s on 16 vCPUs (AMD EPYC).", "Our DFT code, r²SCAN single point with band energies, 2 runs (10 atoms): 9 s (64 k-points, bands at 4 k-points) and 12 s (25 k-points, bands at 7 k-points) on 4 vCPUs (Intel Xeon 6975P-C).", "Our DFT code, HSE06 single point with band energies (10 atoms, 49 k-points, bands at 1 k-point): 85 s on 16 vCPUs (AMD EPYC).", "Our DFT code, r²SCAN DFPT Γ-point phonons, permittivity and Born charges with their ground state (10 atoms, 100 k-points, 200-point k-mesh for the density and further k-points of its own for the field's response): 9 s on one H100 GPU.", "pydefect, finite-size charge corrections, 33 runs: 2 to 3 s each on 4 vCPUs, summing to 84 s.", "Its runs, timed or not, include those on the perfect crystal, and the semilocal search for the defect's structures."]}}